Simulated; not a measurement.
{"formula": "LuB2", "space_group": "P6/mmm", "property": "relaxed structure and ground state", "method": {"name": "r²SCAN", "program": "dft", "in_general": "The crystal is relaxed with density functional theory in a plane-wave PAW code, using r²SCAN, a meta-GGA functional, with spin. DFT starts from a learned potential's guess (PET-MAD or PET-OMat) where that lies near the starting structure, and from the starting structure too where the guess goes far. A few collinear magnetic orders are tried wherever a moment survives, and the relaxation keeps the starting symmetry unless such an order lowers it. All this is at 0 K, for perfectly ordered crystals, without zero-point energy, spin–orbit coupling, a Hubbard U or long-range dispersion forces."}, "values": {"volume_Å3_per_atom": 11.11, "density_g_per_cm3": 9.79, "formation_energy_eV_per_atom": -0.769, "cohesive_energy_eV_per_atom": 6.34, "band_gap_eV": 0.0, "magnetic_order": "none"}, "structure": {"cell": {"a": 3.23, "c": 3.691}, "sites": [["Lu", "1a", 0, 0, 0], ["B", "2d", "1/3", "2/3", 0.5]], "relaxed_in": "r²SCAN", "starting_structure": "a measured one from the Crystallography Open Database", "before_relaxation": {"space_group": "P6/mmm", "cell": {"a": 3.244, "c": 3.706}, "sites": [["Lu", "1a", 0, 0, 0], ["B", "2d", "1/3", "2/3", 0.5]]}}, "measured": ["Measured at an unlisted temperature: a = 3.244 Å and c = 3.706 Å (High Temperatures-High Pressures 22, 453, 1990; COD 1510749). The relaxed volume is 1.3% smaller."], "notes_on_the_results": {"notes": ["Relaxed LuB₂: space group P6/mmm, 3 atoms in the primitive cell, 11.11 Å³ per atom, 9.79 g/cm³", "Neighbours: Lu has 12 B at 2.62 Å and 6 Lu at 3.23 Å. B has 3 B at 1.86 Å and 6 Lu at 2.62 Å.", "Formation energy: −0.769 eV per atom, from hcp Lu (space group P6_3/mmc, ferromagnetic in r²SCAN, unlike the real metal; the moments lower it by about 25 meV per atom) and α-rhombohedral B (space group R-3m).", "Magnetism: no moments. No lower state came from starting with parallel spins.", "Band gap (r²SCAN): none, so it is a metal. The density of states at the Fermi level, averaged over about 0.1 eV, is 0.26 per eV per atom."]}, "run_times": {"this_calculation": ["r²SCAN single point, 4 runs (3 atoms): from 3 s (1,210 k-points, spin-polarised, light settings) to 7 s (294 k-points, spin-polarised) on 4 vCPUs, summing to 19 s.", "r²SCAN relaxation, 2 runs (3 atoms): 5 s (1,440 k-points, 5 steps) and 11 s (7,938 k-points, 4 steps) on 4 vCPUs.", "r²SCAN single point with band energies (3 atoms, 1,584 k-points, bands at 448 k-points): 9 s on 4 vCPUs (Intel Xeon Platinum 8259CL).", "Together these used 2.9 vCPU-minutes."]}}